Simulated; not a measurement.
{"formula": "SrIn(BF4)F2", "space_group": "P1", "property": "relaxed structure and formation energy", "method": {"name": "r²SCAN+rVV10", "program": "dft", "known_error": "On layered crystals in our tests, it missed measured formation enthalpies by 0.08 eV per atom and volumes by 1.9% on average; but in 131 F-rich crystals, r²SCAN+rVV10, mostly without a U, made every volume smaller than the measured one, by 6% on average. Its competing phases and elements may have used any of our builds. Put on one zero, their energies agreed within 0.13 meV per atom in nine of ten, but about one magnetic run in fifty ended in another state."}, "notes": ["The hull is built from a list of measured and predicted phases of these elements, in the same method. Most of those were relaxed by a learned potential and then loosely by DFT, which in a few left the potential's cell as it was.", "A label such as F1 counts that element's sites, in the structure's order.", "Our list of phases has no other structure of this formula, so none was compared.", "The gap of a halide in r²SCAN+rVV10 is typically 25 to 35% too narrow, by our tests."], "caution": "Some of these results are doubtful; see the notes after them.", "structure": {"cell": {"a": 4.458, "b": 4.981, "c": 7.301, "alpha": 77.49, "beta": 75.35, "gamma": 77.27}, "sites": [["Sr", "1a", 0, 0, 0], ["In", "1a", 0.6088, 0.6736, 0.6306], ["B", "1a", 0.2712, 0.3758, 0.2059], ["F", "1a", 0.1149, 0.6022, 0.296], ["F", "1a", 0.2186, 0.4452, 0.0139], ["F", "1a", 0.154, 0.1328, 0.2919], ["F", "1a", 0.5691, 0.8795, 0.9138], ["F", "1a", 0.5938, 0.3318, 0.1966], ["F", "1a", 0.9627, 0.3489, 0.7319]], "relaxed_in": "r²SCAN+rVV10", "before_relaxation": {"source": "a calculated one from the Alexandria database", "space_group": "P1", "cell": {"a": 4.604, "b": 5.188, "c": 7.443, "alpha": 84.58, "beta": 86.31, "gamma": 71.95}, "sites": [["Sr", "1a", 0, 0, 0], ["In", "1a", 0.6286, 0.6839, 0.6205], ["B", "1a", 0.2957, 0.3909, 0.2025], ["F", "1a", 0.1504, 0.6234, 0.2959], ["F", "1a", 0.1936, 0.4516, 0.0189], ["F", "1a", 0.2183, 0.1607, 0.2758], ["F", "1a", 0.5554, 0.8619, 0.9241], ["F", "1a", 0.6161, 0.3338, 0.1988], ["F", "1a", 0.8893, 0.2665, 0.7289]]}}, "values": {"formation_energy_eV_per_atom": -3.166, "energy_above_hull_meV_per_atom": 127, "cohesive_energy_eV_per_atom": 4.97, "band_gap_eV": 3.79, "gap_is_direct": false, "least_direct_gap_eV": 3.85, "density_g_per_cm3": 3.6, "volume_Å3_per_atom": 16.75, "magnetic_order": "none", "dimensions_of_bonding": 2, "is_polar": true, "nearest_neighbours_Å": {"B–F": 1.38, "In–F": 2.14, "Sr–F": 2.33}, "neighbours": {"Sr": "8 F at 2.33 to 2.71 Å", "In": "2 F at 2.14 and 2.45 Å (87° apart) [1 more F at 2.90 Å]", "B": "4 F (1 at 1.38, 2 at 1.39 and 1 at 1.44 Å)", "F1, F3 and F5": "1 B at 1.38 to 1.39 Å and 1 Sr at 2.54 to 2.67 Å", "F2": "1 B at 1.44 Å and 2 Sr at 2.64 and 2.71 Å", "F4": "2 Sr at 2.39 and 2.42 Å and 1 In at 2.45 Å", "F6": "1 In at 2.14 Å and 1 Sr at 2.33 Å"}, "shortest_distances_of_other_pairs_Å": {"Sr–In": 3.68}, "lowest_mixture_of_other_formulas": [{"formula": "Sr(BF4)2", "space_group": "C2/m", "share_of_atoms": 0.611, "formation_energy_eV_per_atom": -3.509, "structure_is_by_analogy": true}, {"formula": "Sr2InF7", "space_group": "P2_1/c", "share_of_atoms": 0.247, "formation_energy_eV_per_atom": -3.754, "structure_is_from": "the Materials Project"}, {"formula": "In", "share_of_atoms": 0.074}, {"formula": "SrIn2F8", "space_group": "C2/m", "share_of_atoms": 0.068, "formation_energy_eV_per_atom": -3.27, "structure_is_by_analogy": true}], "energy_above_that_mixture_meV_per_atom": 127}, "notes_on_the_results": {"notes": ["DFT reaches this structure both by itself and after a learned potential has taken the relaxation's first steps. No distortion of lower symmetry was looked for, except any that an order of spins or orbitals brings, so the crystal may be unstable against one.", "The crystal's relaxation moved far from the starting structure.", "Through its 8 F, Sr shares edges with 2 B, and corners with 4 Sr and 1 B. Through its 4 F, B shares edges with 2 Sr, and a corner with 1 Sr. That count leaves out In.", "The strongest bonds, judged by their lengths, form layers, and the shortest contact between those is In–F at 2.90 Å.", "The formation energy is relative to fcc Sr (ferromagnetic in r²SCAN+rVV10, unlike the real metal; the moments lower that metal by about 8 meV per Sr atom), fcc In, α-rhombohedral B and F₂ molecules.", "No moments survive from a start with parallel spins.", "The band gap is indirect, from a point near k = (0.45, −0.28, 0.32) to the zone-boundary point k = (0.5, 0, 0). The least direct gap lies at the zone-boundary point k = (0.5, 0, 0). Here k is in the reciprocal axes of the conventional cell."]}, "run_times": {"relaxation_and_ground_state": ["The learned potential PET-MAD, first guess at the structure, which DFT may not use (9 atoms): 18 s on 4 vCPUs (AMD EPYC).", "r²SCAN+rVV10 single point (9 atoms, 75 k-points, spin-polarised): 7 s on 16 vCPUs (AMD EPYC).", "r²SCAN+rVV10 single point (9 atoms, 60 k-points, spin-polarised): 14 s on 4 vCPUs (AMD EPYC).", "r²SCAN+rVV10 relaxation, 4 runs (9 atoms): from 6 s (48 k-points, 2 steps) to 14 s (75 k-points, 10 steps) on 16 vCPUs (AMD EPYC), summing to 44 s.", "r²SCAN+rVV10 single point with band energies (9 atoms, 75 k-points, bands at 231 k-points): 11 s on 16 vCPUs (AMD EPYC).", "r²SCAN+rVV10 single point with band energies, 2 runs (9 atoms, 75 k-points): 15 s (bands at 30 k-points) and 18 s (bands at 54 k-points) on 4 vCPUs (AMD EPYC).", "Together these used 21 vCPU-minutes."]}}